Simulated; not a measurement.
{"material": "amorphous As₂₄S₇₆", "family": "infrared chalcogenide glasses", "design": {"base": "S", "second": "As", "second_percent": 24, "third": null, "third_percent": 0, "fourth": null, "fourth_percent": 0}, "nominal_atomic_percent": {"As": 24.0, "S": 76.0}, "method": "One cell of this glass, which learned potentials quenched from the melt and DFT then relaxed. One cell's values scatter about the glass's. The melts were cooled under a load, which was chosen to bring six trial glasses near their measured densities. So fast a quench leaves more disorder than a real glass has, and the composition may really crystallise or unmix. VASP then calculated the cells in r²SCAN+rVV10 at one k-point, without spin. A cell counts as relaxed if no force is over 0.15 eV/Å. A learned potential proposes how the ions follow a strain or a field, and directions in which it slides are pinned. That can leave one cell's modulus a fifth too high. The moduli are Voigt's averages, an upper bound. Neighbours are counted within 0.4 Å of the sum of their covalent radii but not across four-membered rings, and their means are over the atoms. The mean bond length averages each kind of bond's median. The formation energy is from the elements' crystals and molecules, whose runs had their own cutoff and k-meshes, with no correction. The electrons' responses are plain r²SCAN's. The spectrum is of independent electrons on a finer mesh, with the empty bands raised by HSE06's shift. Tauc's line is fitted where α is 100,000 to 400,000 per cm. The index is at 1550 nm, from that spectrum alone. The index leaves out the defects' absorption, below the Tauc gap or under 0.25 eV in r²SCAN. A nearly gapless cell's index can be a fifth from the others'.", "check_against_measurements": {"summary": "Against measurements on chalcogenide films and glasses, this method's mean error, and its root-mean-square error in a change, were: density 3% low and 4% (32 cases, and 1 with no value); Young's modulus 14% low and 20% (32 cases); index 7% high and 11% (18 cases); dielectric constant κ 4% high and 24% (8 cases, and 2 with no value); Tauc gap 22% low and 29% (27 cases). Over amorphous materials of all sorts, they were 1% high and 2% for 50 bond lengths, and 1% high and 13% for 53 coordination numbers. Between like materials the Tauc gap did no better than predicting no change. There were too few cases to judge dielectric constant κ. No formation energy or thermal conductivity was compared.", "properties": {"density": {"bar": "met", "least_change_taken_as_resolved": "10%"}, "Young's modulus": {"bar": "missed, with an error in a change of 20%, against a bar of 13% and 44% for predicting no change", "least_change_taken_as_resolved": "22%"}, "refractive index": {"bar": "missed, with an error in a change of 11%, against a bar of 3.5% and 22% for predicting no change", "least_change_taken_as_resolved": "13%"}, "mean bond length": {"bar": "missed, with an error in a change of 2.7% among films, against a bar of 2% and 22% for predicting no change", "least_change_taken_as_resolved": "4%"}, "mean coordination number": {"bar": "missed, with an error in a change of 13% (15% among films), against a bar of 10% and 69% for predicting no change", "least_change_taken_as_resolved": "17%"}}, "failed": {"Tauc gap, between like materials": "an error in a change of 29%, against a bar of 9% and 24% for predicting no change"}}, "atoms_in_the_cell": {"As": 24, "S": 76}, "density_g_per_cm3": 2.609, "youngs_modulus_gpa": 11.569, "mean_coordination": 2.2, "mean_bond_length_angstrom": 2.197, "formation_energy_ev_per_atom": -0.001, "bulk_modulus_gpa": 10.549, "shear_modulus_gpa": 4.392, "failures": [], "structure_from_the_learned_potential": {"cubic_cell_side_angstrom": 13.732, "positions_angstrom": {"As": [[8.77, 9.654, 4.431], [3.634, 8.84, 7.915], [7.494, 0.444, 2.524], [12.703, 1.781, 5.01], [2.438, 8.266, 4.529], [3.101, 1.668, 9.795], [0.575, 4.651, 10.117], [8.373, 1.192, 7.36], [12.079, 12.482, 12.852], [5.859, 11.277, 3.657], [1.596, 4.595, 3.418], [3.193, 3.502, 6.588], [1.651, 9.847, 12.774], [13.123, 12.343, 7.734], [12.375, 2.974, 10.293], [5.268, 0.956, 5.124], [0.306, 9.767, 9.594], [7.402, 12.618, 9.891], [4.557, 11.415, 11.509], [6.568, 6.981, 6.576], [4.975, 5.143, 11.43], [12.351, 4.812, 13.149], [10.242, 12.311, 2.293], [2.986, 3.881, 0.237]], "S": [[9.709, 3.966, 2.903], [11.59, 0.277, 7.755], [6.424, 12.365, 1.74], [11.422, 6.646, 2.039], [0.409, 7.683, 3.708], [1.783, 10.199, 5.61], [2.205, 12.301, 9.859], [5.422, 2.909, 11.847], [11.011, 4.386, 11.369], [12.428, 4.063, 5.085], [10.11, 7.574, 7.27], [6.598, 5.757, 3.473], [10.284, 8.759, 11.075], [1.671, 10.579, 2.192], [8.231, 2.934, 0.178], [5.096, 8.712, 6.189], [6.053, 7.701, 2.958], [4.785, 2.474, 0.006], [12.298, 12.268, 1.362], [1.626, 12.123, 12.872], [2.23, 3.37, 11.005], [4.147, 5.753, 13.391], [3.578, 12.297, 13.436], [7.731, 11.671, 4.842], [10.575, 1.29, 4.368], [8.846, 0.514, 10.609], [6.433, 10.501, 12.532], [12.391, 10.584, 6.456], [13.111, 7.703, 8.959], [9.889, 11.832, 12.479], [9.494, 4.231, 6.26], [12.356, 11.3, 9.551], [10.468, 10.162, 2.989], [0.083, 1.642, 3.011], [8.404, 4.611, 7.845], [9.83, 9.812, 12.762], [10.998, 7.834, 5.566], [8.646, 8.869, 9.756], [7.07, 6.179, 11.588], [9.423, 9.474, 7.993], [9.557, 6.002, 2.587], [5.595, 5.415, 5.215], [2.328, 6.644, 7.755], [13.25, 1.795, 12.052], [10.07, 3.156, 1.066], [6.699, 13.589, 7.954], [11.494, 0.964, 12.745], [3.237, 9.384, 2.658], [4.882, 10.972, 8.477], [13.47, 9.355, 11.734], [11.527, 4.244, 6.892], [13.67, 10.774, 4.884], [5.783, 1.82, 3.065], [5.691, 13.311, 11.212], [5.676, 8.726, 13.306], [7.81, 0.948, 0.295], [4.437, 2.775, 8.304], [0.014, 3.504, 2.186], [0.525, 9.44, 0.965], [1.33, 1.285, 8.397], [1.116, 3.082, 7.445], [9.731, 13.125, 7.581], [3.517, 4.014, 2.43], [1.226, 6.49, 2.242], [3.129, 1.673, 5.226], [5.084, 7.909, 9.413], [7.133, 7.286, 13.287], [0.446, 7.255, 7.278], [4.379, 12.639, 4.692], [10.901, 12.994, 4.369], [7.745, 8.77, 2.548], [8.583, 2.178, 9.43], [11.41, 6.822, 0.004], [5.522, 6.173, 8.424], [3.455, 12.357, 8.264], [0.375, 5.747, 12.066]]}}, "structure_relaxed_by_dft": {"cubic_cell_side_angstrom": 13.916, "positions_angstrom": {"As": [[8.71, 9.707, 4.464], [3.427, 8.714, 7.988], [7.457, 0.427, 2.721], [12.947, 1.738, 4.979], [2.459, 8.46, 4.233], [3.031, 1.562, 10.174], [0.437, 4.509, 10.343], [8.786, 1.053, 7.396], [12.121, 12.729, 13.172], [5.87, 11.394, 3.782], [1.497, 4.932, 3.358], [3.343, 3.384, 6.959], [1.775, 10.15, 12.518], [13.412, 12.281, 7.684], [12.414, 2.853, 10.663], [5.4, 0.907, 5.272], [0.202, 9.612, 9.514], [7.865, 12.938, 10.116], [5.01, 11.575, 11.524], [6.444, 7.183, 6.531], [4.828, 5.066, 11.539], [12.358, 4.949, 13.355], [10.317, 12.446, 2.412], [2.99, 3.94, 0.349]], "S": [[9.991, 4.305, 3.004], [11.958, 0.109, 7.827], [6.453, 12.505, 1.882], [11.471, 7.029, 1.873], [0.389, 8.05, 3.398], [1.922, 10.374, 5.387], [2.309, 12.072, 9.746], [5.3, 2.836, 12.079], [11.04, 4.346, 11.611], [12.726, 4.005, 5.308], [10.406, 7.847, 7.799], [6.723, 5.886, 3.528], [10.415, 9.18, 11.147], [1.951, 10.88, 1.925], [8.104, 3.083, 0.561], [4.967, 8.906, 6.309], [6.049, 7.757, 2.864], [4.829, 2.588, 0.129], [12.35, 12.19, 1.443], [1.875, 12.513, 12.48], [2.073, 3.239, 11.337], [4.066, 5.815, 13.476], [3.638, 12.407, 13.394], [7.734, 11.676, 5.043], [10.821, 1.361, 4.243], [9.218, 0.793, 10.736], [6.638, 10.59, 12.737], [12.692, 10.739, 6.187], [13.402, 7.493, 8.981], [9.931, 12.119, 12.809], [9.811, 4.787, 6.621], [12.432, 11.137, 9.362], [10.479, 10.301, 3.17], [0.341, 1.837, 3.113], [9.255, 5.636, 8.265], [10.019, 10.06, 12.931], [10.882, 7.547, 5.987], [8.605, 8.666, 10.16], [6.902, 6.18, 11.582], [8.718, 9.307, 8.265], [9.716, 6.328, 2.644], [5.548, 5.576, 5.17], [2.36, 6.704, 7.485], [13.318, 1.874, 12.555], [10.041, 3.467, 1.146], [7.084, 13.703, 8.121], [11.648, 1.034, 13.404], [3.389, 9.53, 2.396], [5.199, 11.006, 8.934], [13.738, 9.39, 11.728], [11.804, 4.062, 7.101], [0.125, 11.098, 4.686], [5.678, 1.752, 3.177], [6.036, 13.544, 11.375], [5.727, 8.822, 13.361], [7.881, 1.069, 0.548], [4.475, 2.63, 8.751], [0.003, 3.635, 2.215], [0.742, 9.901, 0.615], [1.425, 1.14, 8.606], [1.227, 2.96, 7.708], [10.075, 13.167, 7.827], [3.474, 4.257, 2.547], [1.094, 6.718, 2.003], [3.281, 1.597, 5.551], [4.917, 7.789, 9.438], [7.084, 7.287, 13.275], [0.427, 7.326, 7.171], [4.466, 12.78, 4.872], [10.938, 13.231, 4.453], [7.644, 8.966, 2.523], [8.913, 2.247, 9.364], [11.347, 6.964, 13.746], [5.474, 6.174, 8.343], [3.89, 12.464, 8.626], [0.207, 5.792, 12.165]]}}, "run_times": ["melt and quench on a learned NEP in LAMMPS, and an anneal on PET-MAD-S 1.6, 6 runs (100 atoms): 967 to 1,503 s each on 4 vCPUs (AMD EPYC).", "r²SCAN+rVV10 relaxation in VASP, 6 runs (100 atoms): 519 to 1,876 s each on 16 vCPUs (AMD EPYC).", "r²SCAN response to a field in VASP, 3 runs (100 atoms): 1,261 to 2,832 s each on 16 vCPUs (AMD EPYC, Intel Xeon).", "r²SCAN+rVV10 force constants in VASP, 3 runs (100 atoms): 570 to 710 s each on 16 vCPUs (AMD EPYC).", "r²SCAN+rVV10 elastic constants in VASP, 5 runs (100 atoms): 806 to 1,682 s each on 16 vCPUs (AMD EPYC, Intel Xeon).", "HSE06 levels in VASP, 4 runs (100 atoms): 149 to 1,571 s each on 16 vCPUs (AMD EPYC, Intel Xeon).", "r²SCAN optical spectrum in VASP, 4 runs (100 atoms): 352 to 849 s each on 16 vCPUs (AMD EPYC, Intel Xeon).", "r²SCAN response to a field in VASP, with no result: 214 s on 16 vCPUs (AMD EPYC).", "r²SCAN+rVV10 elastic constants in VASP, with no result: 365 s on 16 vCPUs (AMD EPYC)."]}